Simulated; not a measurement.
{"formula": "BaGeO3", "space_group": "C2/c", "property": "orbital make-up of the electronic states", "method": {"name": "r²SCAN, with Löwdin's projections of the states", "program": "our DFT code", "known_error": "In our tests on 61 crystals, our DFT code and VASP agreed within 0.05 eV on a centre and 1 point on a share nine times in ten, but another choice of orbitals often changes a share by 10 to 60% of itself, and typically moves a centre by 0.1 eV, or by 0.3 for an early metal's d and 0.7 for a metal's p."}, "notes": ["Our DFT code projects the states on free atoms' orbitals, made orthogonal by Löwdin's method, and our own script averages over energy, so counts and shares are approximate.", "A shell's centre is the mean energy of the middle 80% of its filled states, over all its element's atoms, and its marks are the means around their 10% and 90% points. Its count includes its share of the bonds, so a formally empty shell has one too.", "What a shell has below the lowest energy that is counted, as in the 2s bands of N, O and F, is left out, so its count can be short.", "Energies are from the valence-band top, and states are counted down to −12 eV, or −17 for Ba 5p and Ge 4s. A shell may have gaps between its marks, so its centre is a mean and needn't be a level. Weight in a distant band can pull a mark far out, and the centre too.", "The shares of the highest filled and the lowest empty state are means over any states that are degenerate with them. Those within 0.3 eV can differ, since a flatter band nearby can outweigh that state.", "The empty d shell of Ba is projected on for the shares, and not for the counts.", "The d shell of Ba is wide enough to take in part of the neighbours' states, so its weight in the filled states can be too high.", "These states are calculated without spin–orbit coupling, which would split Ba 5p.", "The remaining notes are on the crystal's structure and ground state.", "The gap in r²SCAN is typically 20 to 30% too narrow, by our tests."], "caution": "Some of these results are doubtful; see the notes after them.", "values": {"filled_shells": {"Ba 5p": {"electrons_per_atom": 5.9, "centre_eV": -10.65, "lower_mark_eV": -11.2, "upper_mark_eV": -9.6}, "Ge 4s": {"electrons_per_atom": 0.5, "centre_eV": -6.76, "lower_mark_eV": -8.7, "upper_mark_eV": -4.2}, "Ge 4p": {"electrons_per_atom": 1.0, "centre_eV": -3.65, "lower_mark_eV": -6.2, "upper_mark_eV": -1.7}, "O 2p": {"electrons_per_atom": 5.2, "centre_eV": -1.98, "lower_mark_eV": -5.3, "upper_mark_eV": -0.5}}, "shares_within_0.3_eV_of_the_valence_band_top_percent": {"O 2p": 96, "Ba 5d": 1, "Ge 4p": 1, "the rest": 2}, "shares_within_0.3_eV_of_the_conduction_band_bottom_percent": {"Ge 4s": 14, "O 2p": 14, "Ba 5d": 3, "Ge 4p": 1, "the rest": 69}, "shares_of_the_highest_filled_state_percent": {"O 2p": 98, "the rest": 2}, "shares_of_the_lowest_empty_state_percent": {"Ge 4s": 13, "O 2p": 11, "Ba 5d": 2, "the rest": 74}}, "structure": {"cell": {"a": 11.072, "b": 11.688, "c": 5.11, "beta": 90.92}, "sites": [["Ba", "4e", 0, 0.1099, 0.25], ["Ba", "4e", 0, 0.6773, 0.25], ["Ge", "8f", 0.225, 0.4117, 0.2769], ["O", "8f", 0.1202, 0.1026, 0.7391], ["O", "8f", 0.1303, 0.2986, 0.2168], ["O", "8f", 0.1791, 0.4629, 0.5938]], "relaxed_in": "r²SCAN", "starting_structure": "a guess, made by putting other elements into another crystal's structure, and relaxing or resizing it with learned potentials"}, "ground_state": {"method": "r²SCAN", "program": "our DFT code", "energy_above_hull_meV_per_atom": 63, "magnetic_order": "none"}, "notes_on_the_results": {"notes": ["The highest energy at which Ba 5p holds most of the states is −10.04 eV, and the next band begins 1.75 eV above that.", "The rest of the states lies in shells that aren't named, such as most elements' outer s, or in no orbital, as between the atoms. At the conduction-band bottom it is so large that the named shells are a poor description. Most metals' empty p shells aren't projected on, so their neighbours' counts and shares take in part of that weight.", "The remaining notes are on the crystal's structure and ground state.", "The crystal lies 63 meV per atom above another structure of this formula, one from OQMD in space group C2/c too but with its atoms arranged differently.", "Another structure of this formula, one from the Materials Project in space group P2_12_12_1, lies 48 meV per atom below the crystal."]}, "run_times": {"this_property": ["Our DFT code, r²SCAN single point with density of states, 2 runs (20 atoms, 45 k-points, 539-point k-mesh for the density of states): 33 to 43 s each on 16 vCPUs (AMD EPYC).", "Of these, the runs added for the analysis of the shells (methods run: r²SCAN) used 8.8 vCPU-minutes.", "Of these, the runs added for the analysis of the band edges (methods run: r²SCAN) used 11 vCPU-minutes.", "A calculation may also rest on runs that weren't added for it."]}}